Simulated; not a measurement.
{"title": "Ga (second layer) + Si (top layer) → Ga (top layer) + Si (second layer), on Si(001)-2×1, strained by +3.0% in its plane", "sort": "direct exchange between the top two layers", "process": "epitaxy on Si from the vapour, or its doping, pretreatment or contamination", "equation": "Ga (second layer) + Si (top layer) → Ga (top layer) + Si (second layer)", "surface": "Si(001)-2×1, strained by +3.0% in its plane: rows of dimers, eight to a cell. It is clean.", "series": [{"series": "direct exchange between the top two layers, as the dopant changes (crystal: Si; face: (001)-2×1; cover: none; strain: strained by +3.0% in its plane)", "what_changes": "the dopant", "here": "Ga"}, {"series": "direct exchange between the top two layers, as the strain changes (dopant: Ga; crystal: Si; face: (001)-2×1; cover: none)", "what_changes": "the strain", "here": "strained by +3.0% in its plane"}], "method": {"slab": "The slab has 7 atomic layers, and was built, before its strain, at the bulk's r²SCAN+rVV10 lattice constants. Its lowest two layers are held, as is the underside's ending of H. The top's reconstruction and cover were chosen, and weren't tested against others. For this record DFT relaxed all but the 64 held atoms of the slab's 144 (GaSi₁₁₁H₃₂), in a periodic cell of 15.84 by 15.84 Å at 90° (2.51 nm²) that is 22.5 Å high.", "dft": "Plane-wave PAW DFT in our DFT code, with a cutoff of 510 eV (around which the plane waves fade out), the single k-point (0.25, 0.25), Gaussian smearing of 0.02 eV and a dipole correction. Structures were converged on r²SCAN+rVV10's own forces, to 0.03 eV/Å unless a doubt says otherwise, by our optimiser, in which a learned potential only chooses the next point. Each energy is then a single point with a search for lower electronic states, magnetic ones included. The values in HSE06-D3(BJ), rev-vdW-DF2 and RPBE are such single points on r²SCAN+rVV10's structures, and not those methods' own minima or saddles. RPBE has no dispersion term, so can put a state that dispersion binds, as it does a large adsorbed molecule, far too high.", "search": "Paths were searched with the potential PET-MAD (PET-MAD-S 1.6, learned from r²SCAN without spin), with D3(BJ) added. It relaxed 32 chains of images to 2 given ends, and found 32 paths, repeats included. 7 of the lowest paths were then tried in DFT. The record gives one that runs downhill from the gas if there is one, and otherwise the lowest, preferring those without side reactions. Each saddle has a negative curvature in DFT, and was followed down on both sides. A lower path, or another reaction altogether, may exist.", "zero_point_terms": "They are harmonic, from the vibrations of 7 atoms at and around the reacting bonds, with all the others held. Each is for r²SCAN+rVV10's own states, and needn't suit a method whose value is between others.", "warnings": "The optimiser's points go through the program's interface for dynamics, which can warn of a trajectory's energy whenever the search jumps to an unrelated structure. A real change of electronic state at a given structure shows against its single point, and is then listed as a doubt."}, "known_errors": ["This sort of step hasn't been checked against measurements. Where 17 of our saddles' energies from the gas were set against experiments, mostly for small molecules on silicon and metals, r²SCAN+rVV10 was off by 0.38 eV on average (70% of their mean size), and too low in 16. On the same structures the error was 0.30 eV (55%) in rev-vdW-DF2, 0.28 eV (51%) in RPBE.", "In 94 random steps of this kind, a second search with two to four times the tries found a path more than 0.1 eV lower, or one with no barrier, in 6, where barriers averaged 1.0 eV. Six slower ones hadn't ended, and neither search can find a mechanism that wasn't among its routes.", "On our structures, mostly of non-metals, VASP's single points repeated 133 of r²SCAN+rVV10's barriers to 0.008 eV on average (1% of their mean size), and 159 reaction energies to 0.012 eV (1%). A finer k-mesh moved such values by under 0.01 eV on average (under 1%), and by 0.17 eV at most.", "Energies are electronic ones, extrapolated to no smearing, with no zero-point, thermal or entropy terms and no spin–orbit coupling. They hold for this slab and coverage, and the slab's size wasn't varied for this case."], "doubts": ["Some of these results are doubtful; see the notes after them."], "reacting_bonds": {"site_and_mechanism": "the two bonded atoms swap places directly, with no adatom or vacancy to help"}, "outcome": "6 saddles were found on the path.", "values": [{"quantity": "barrier", "definition": "The energy of saddle 3 less that of the surface before the step. It's the path's largest rise from a minimum to a later saddle.", "eV": {"r²SCAN+rVV10": 1.71, "HSE06-D3(BJ)": 1.79, "rev-vdW-DF2": 1.43, "RPBE": 1.33}, "agreement": "The slab's 3 methods with dispersion span 0.36 eV, or 21% of r²SCAN+rVV10's value.", "zero_point_term_to_add_eV": {"r²SCAN+rVV10": -0.04}}, {"quantity": "reverse barrier", "definition": "The energy of saddle 3 less that of the path's end. It's the largest such rise on the way back from the path's end.", "eV": {"r²SCAN+rVV10": 2.25, "HSE06-D3(BJ)": 2.31, "rev-vdW-DF2": 1.91, "RPBE": 1.86}, "agreement": "The slab's 3 methods with dispersion span 0.40 eV, or 18% of r²SCAN+rVV10's value.", "zero_point_term_to_add_eV": {"r²SCAN+rVV10": -0.05}}, {"quantity": "reaction energy", "definition": "The energy of the path's end less that of the surface before the step. It's negative where the step releases energy. The product is the minimum in which this path ends, and may not be the lowest.", "eV": {"r²SCAN+rVV10": -0.54, "HSE06-D3(BJ)": -0.53, "rev-vdW-DF2": -0.48, "RPBE": -0.53}, "agreement": "The slab's 3 methods with dispersion agree on the sign, and span 0.06 eV, or 11% of r²SCAN+rVV10's value. RPBE, without dispersion, has the same sign as r²SCAN+rVV10.", "zero_point_term_to_add_eV": {"r²SCAN+rVV10": 0.01}}], "rate_constants": {"about": "log₁₀ of rates in s⁻¹ over one saddle at one site, by harmonic transition-state theory. Each takes its method's energies, and r²SCAN+rVV10's quantum vibrations of the atoms that the zero-point terms cover, with those under 50 cm⁻¹ raised to that. The spread is that of the methods with dispersion. It isn't the whole error, since tunnelling, other paths, anharmonic motion and the other atoms' entropy are left out. None is given where a barrier is too low for the theory, or from a molecule that the method binds by under 3kT. They haven't been checked against measurements, and aren't rates of growth or etching.", "tables": [{"of": "From the surface before the step over saddle 3.", "rates": [{"celsius": 400, "log10_per_second": {"r²SCAN+rVV10": 0.8, "HSE06-D3(BJ)": 0.2, "rev-vdW-DF2": 2.9, "RPBE": 3.7}, "spread_in_decades": 2.7}, {"celsius": 600, "log10_per_second": {"r²SCAN+rVV10": 3.7, "HSE06-D3(BJ)": 3.3, "rev-vdW-DF2": 5.3, "RPBE": 5.9}, "spread_in_decades": 2.0}, {"celsius": 800, "log10_per_second": {"r²SCAN+rVV10": 5.6, "HSE06-D3(BJ)": 5.2, "rev-vdW-DF2": 6.9, "RPBE": 7.4}, "spread_in_decades": 1.7}, {"celsius": 1000, "log10_per_second": {"r²SCAN+rVV10": 6.8, "HSE06-D3(BJ)": 6.5, "rev-vdW-DF2": 7.9, "RPBE": 8.3}, "spread_in_decades": 1.4}]}, {"of": "Backwards from the path's end over saddle 3.", "rates": [{"celsius": 400, "log10_per_second": {"r²SCAN+rVV10": -2.9, "HSE06-D3(BJ)": -3.4, "rev-vdW-DF2": -0.3, "RPBE": 0.0}, "spread_in_decades": 3.1}, {"celsius": 600, "log10_per_second": {"r²SCAN+rVV10": 1.0, "HSE06-D3(BJ)": 0.6, "rev-vdW-DF2": 2.9, "RPBE": 3.2}, "spread_in_decades": 2.3}, {"celsius": 800, "log10_per_second": {"r²SCAN+rVV10": 3.4, "HSE06-D3(BJ)": 3.1, "rev-vdW-DF2": 5.0, "RPBE": 5.2}, "spread_in_decades": 1.9}, {"celsius": 1000, "log10_per_second": {"r²SCAN+rVV10": 5.0, "HSE06-D3(BJ)": 4.8, "rev-vdW-DF2": 6.4, "RPBE": 6.6}, "spread_in_decades": 1.6}]}]}, "notes": ["Where two minima follow each other on the path, the saddle between them wasn't located. They can differ in conformation or in bonding.", "HSE06-D3(BJ)'s values are less sure, since the program warned of the surface before the step, saddle 1, saddle 2, saddle 3, saddle 4, intermediate 5, saddle 5, intermediate 6, saddle 6 and the path's end (dispersion reference change, gap may close).", "rev-vdW-DF2's values are less sure, since the program warned of saddle 1 and saddle 5 (unconfirmed state, changed order).", "In rev-vdW-DF2 the atoms' moments differ much from r²SCAN+rVV10's in saddle 1.", "RPBE's values are less sure, since the program warned of saddle 1 and saddle 5 (unconfirmed state, changed order)."], "states": {"about": "All of these are r²SCAN+rVV10's, unless a key names another method. An atom's number is its place in the cell, and a bonded neighbour is any atom within about 1.3 times the sum of the covalent radii, which at a saddle can be a mere contact. Energies count from the surface before the step, with any arriving gas far away. An imaginary wavenumber is from DFT's curvature along a direction that the optimiser's model gave, so its size is a lower limit. Bader's charges are left out where their basins were doubtful, and on a slab with covalent bonds between like atoms, where their signs can mislead. Löwdin's are on another scale, and are too positive by the electrons that their orbitals miss, as their mean shows. Atoms' moments are Hirshfeld's. A slab's gap and edges are those of the whole thin slab at its k-points, surface states and underside included, so they aren't the material's own. Those points omit Γ, so they can overstate even the slab's gap, and serve only to compare states. The dipole is the whole cell's, and is positive where its positive end is on top.", "in_order": [{"state": "the surface before the step", "is": "a minimum", "energy_eV": 0.0, "bonded_neighbours_Å": {"Ga23": "Si11 2.34, Si7 2.37, Si38 2.41, Si39 2.62", "Si11": "Si12 2.31, Si27 2.35, Ga23 2.34"}, "loewdin_charges_e": {"Ga23": -0.2, "Si11": 0.19, "mean of all atoms": 0.04}, "moments_muB": {"cell": 1.0, "Si6": 0.43, "Si12": 0.4, "Si5": -0.33}, "gap_eV": {"r²SCAN+rVV10": 0.38, "HSE06-D3(BJ)": 0.61}, "band_edges_from_the_vacuum_eV": {"r²SCAN+rVV10": {"highest_filled": -5.06, "lowest_empty": -4.68}, "HSE06-D3(BJ)": {"highest_filled": -5.14, "lowest_empty": -4.53}}, "dipole_e_Å": -0.19}, {"state": "the path's start", "is": "a minimum", "energy_eV": 0.0}, {"state": "saddle 1", "is": "a saddle", "energy_eV": 0.08, "imaginary_wavenumber_per_cm": 95, "bonded_neighbours_Å": {"Ga23": "Si11 2.33, Si7 2.35, Si38 2.40, Si39 2.63", "Si11": "Si12 2.32, Si27 2.34, Ga23 2.33"}, "loewdin_charges_e": {"Ga23": -0.2, "Si11": 0.19, "mean of all atoms": 0.04}, "moments_muB": {"cell": -1.0, "Si6": 0.43, "Si12": -0.43, "Si3": -0.42, "Si16": -0.4}, "gap_eV": {"r²SCAN+rVV10": 0.34, "HSE06-D3(BJ)": 0.58}, "dipole_e_Å": -0.1}, {"state": "intermediate 1", "is": "a minimum", "energy_eV": 0.04}, {"state": "saddle 2", "is": "a saddle", "energy_eV": 0.04, "imaginary_wavenumber_per_cm": 80, "bonded_neighbours_Å": {"Ga23": "Si7 2.34, Si11 2.36, Si38 2.41, Si39 2.62", "Si11": "Si12 2.32, Si27 2.35, Ga23 2.36"}, "loewdin_charges_e": {"Ga23": -0.2, "Si11": 0.21, "mean of all atoms": 0.04}, "moments_muB": {"cell": 1.0, "Si8": 0.43, "Si6": 0.43, "Si3": 0.36, "Si4": -0.35}, "gap_eV": {"r²SCAN+rVV10": 0.39, "HSE06-D3(BJ)": 0.65}, "dipole_e_Å": -0.14}, {"state": "intermediate 2", "is": "a minimum", "energy_eV": -0.01}, {"state": "saddle 3", "is": "a saddle", "energy_eV": 1.71, "imaginary_wavenumber_per_cm": 108, "bonded_neighbours_Å": {"Ga23": "Si7 2.31, Si11 2.31", "Si11": "Ga23 2.31, Si39 2.45, Si27 2.51, Si38 2.70, Si12 2.77"}, "loewdin_charges_e": {"Ga23": 0.18, "Si11": 0.06, "mean of all atoms": 0.04}, "moments_muB": {"cell": 1.0, "Si6": -0.42, "Si8": 0.36, "Si5": 0.33, "Si12": 0.17}, "gap_eV": {"r²SCAN+rVV10": 0.28, "HSE06-D3(BJ)": 0.48}, "dipole_e_Å": -0.18, "other_bonds_since_the_reactants": "Si3–Si47, Si11–Si38 and Si11–Si39 formed, and Ga23–Si38 and Ga23–Si39 parted"}, {"state": "intermediate 3", "is": "a minimum", "energy_eV": 1.48, "other_bonds_since_the_reactants": "Si11–Si38 and Si12–Ga23 formed, and Si11–Si12 and Ga23–Si38 parted"}, {"state": "intermediate 4", "is": "a minimum", "energy_eV": 1.34, "other_bonds_since_the_reactants": "Si11–Si38 and Si12–Ga23 formed, and Si11–Si12 and Ga23–Si38 parted"}, {"state": "saddle 4", "is": "a saddle", "energy_eV": 1.64, "imaginary_wavenumber_per_cm": 120, "bonded_neighbours_Å": {"Ga23": "Si11 2.40, Si12 2.50, Si7 2.64, Si24 2.93", "Si11": "Ga23 2.40, Si39 2.41, Si38 2.42, Si27 2.88"}, "loewdin_charges_e": {"Ga23": 0.17, "Si11": 0.01, "mean of all atoms": 0.04}, "moments_muB": {"cell": -1.0, "Si6": 0.43, "Si5": -0.32, "Si16": -0.27, "Si8": -0.21}, "gap_eV": {"r²SCAN+rVV10": 0.29, "HSE06-D3(BJ)": 0.52}, "dipole_e_Å": -0.11, "other_bonds_since_the_reactants": "Si11–Si38, Si11–Si39, Si12–Ga23 and Ga23–Si24 formed, and Si11–Si12, Ga23–Si38 and Ga23–Si39 parted"}, {"state": "intermediate 5", "is": "a minimum", "energy_eV": -0.4, "bonded_neighbours_Å": {"Ga23": "Si11 2.42, Si12 2.43, Si27 2.44", "Si11": "Si7 2.33, Si39 2.40, Si38 2.41, Ga23 2.42"}, "loewdin_charges_e": {"Ga23": 0.07, "Si11": 0.0, "mean of all atoms": 0.04}, "moments_muB": {"cell": 1.0, "Si6": -0.43, "Si7": 0.35, "Si5": 0.32, "Si16": 0.32}, "gap_eV": {"r²SCAN+rVV10": 0.34, "HSE06-D3(BJ)": 0.54}, "dipole_e_Å": -0.15, "other_bonds_since_the_reactants": "Si7–Si11, Si11–Si38, Si11–Si39, Si12–Ga23 and Ga23–Si27 formed, and Si7–Ga23, Si11–Si12, Si11–Si27, Ga23–Si38 and Ga23–Si39 parted"}, {"state": "saddle 5", "is": "a saddle", "energy_eV": -0.36, "imaginary_wavenumber_per_cm": 169, "bonded_neighbours_Å": {"Ga23": "Si11 2.40, Si27 2.41, Si12 2.42", "Si11": "Si7 2.33, Si38 2.40, Si39 2.41, Ga23 2.40"}, "loewdin_charges_e": {"Ga23": 0.07, "Si11": 0.0, "mean of all atoms": 0.04}, "moments_muB": {"cell": 1.0, "Si6": 0.43, "Si7": 0.4, "Si5": -0.33, "Si12": 0.23}, "gap_eV": {"r²SCAN+rVV10": 0.23, "HSE06-D3(BJ)": 0.42}, "dipole_e_Å": -0.13, "other_bonds_since_the_reactants": "Si7–Si11, Si11–Si38, Si11–Si39, Si12–Ga23 and Ga23–Si27 formed, and Si7–Ga23, Si11–Si12, Si11–Si27, Ga23–Si38 and Ga23–Si39 parted"}, {"state": "intermediate 6", "is": "a minimum", "energy_eV": -0.46, "bonded_neighbours_Å": {"Ga23": "Si11 2.38, Si27 2.39, Si12 2.42", "Si11": "Si7 2.38, Si39 2.40, Si38 2.41, Ga23 2.38"}, "loewdin_charges_e": {"Ga23": 0.07, "Si11": 0.03, "mean of all atoms": 0.04}, "moments_muB": {"cell": 1.0, "Si12": 0.56, "Si6": 0.43, "Si5": -0.33}, "gap_eV": {"r²SCAN+rVV10": 0.4, "HSE06-D3(BJ)": 0.65}, "dipole_e_Å": -0.16, "other_bonds_since_the_reactants": "Si7–Si11, Si11–Si38, Si11–Si39, Si12–Ga23 and Ga23–Si27 formed, and Si7–Ga23, Si11–Si12, Si11–Si27, Ga23–Si38 and Ga23–Si39 parted"}, {"state": "saddle 6", "is": "a saddle", "energy_eV": -0.43, "imaginary_wavenumber_per_cm": 108, "bonded_neighbours_Å": {"Ga23": "Si11 2.38, Si27 2.39, Si12 2.42", "Si11": "Si7 2.35, Si38 2.41, Si39 2.41, Ga23 2.38"}, "loewdin_charges_e": {"Ga23": 0.07, "Si11": 0.02, "mean of all atoms": 0.04}, "moments_muB": {"cell": 1.0, "Si12": 0.54, "Si6": 0.43, "Si5": -0.33, "Si7": 0.31}, "gap_eV": {"r²SCAN+rVV10": 0.35, "HSE06-D3(BJ)": 0.6}, "dipole_e_Å": -0.13, "other_bonds_since_the_reactants": "Si7–Si11, Si11–Si38, Si11–Si39, Si12–Ga23 and Ga23–Si27 formed, and Si7–Ga23, Si11–Si12, Si11–Si27, Ga23–Si38 and Ga23–Si39 parted"}, {"state": "intermediate 7", "is": "a minimum", "energy_eV": -0.43, "other_bonds_since_the_reactants": "Si7–Si11, Si11–Si38, Si11–Si39, Si12–Ga23 and Ga23–Si27 formed, and Si7–Ga23, Si11–Si12, Si11–Si27, Ga23–Si38 and Ga23–Si39 parted"}, {"state": "the path's end", "is": "a minimum", "energy_eV": -0.54, "bonded_neighbours_Å": {"Ga23": "Si27 2.39, Si11 2.40, Si12 2.40", "Si11": "Si7 2.33, Si38 2.40, Si39 2.44, Ga23 2.40"}, "loewdin_charges_e": {"Ga23": 0.07, "Si11": -0.03, "mean of all atoms": 0.04}, "moments_muB": {"cell": 1.0, "Si12": 0.53, "Si6": 0.43, "Si5": -0.33}, "gap_eV": {"r²SCAN+rVV10": 0.41, "HSE06-D3(BJ)": 0.65}, "dipole_e_Å": -0.17, "other_bonds_since_the_reactants": "Si7–Si11, Si11–Si38, Si11–Si39, Si12–Ga23 and Ga23–Si27 formed, and Si7–Ga23, Si11–Si12, Si11–Si27, Ga23–Si38 and Ga23–Si39 parted"}]}, "structures": {"about": "Positions in Å of the reacting groups and the atoms that hold them, with the vacuum along +z. The slab is periodic in its plane, so two bonded atoms may be printed a cell apart. The minima and saddles are r²SCAN+rVV10's.", "the path's start": "Si7 8.98 3.87 14.36; Si11 8.88 7.85 14.34; Si12 11.19 7.92 14.53; Ga23 7.82 5.84 13.77; Si24 11.82 5.83 13.65; Si27 8.03 9.89 13.57; Si38 5.86 5.93 12.37; Si39 9.92 6.01 12.23", "saddle 1": "Si7 9.01 3.94 14.37; Si11 8.89 7.85 14.38; Si12 11.19 7.90 14.67; Ga23 7.81 5.88 13.78; Si24 11.81 5.87 13.65; Si27 8.03 9.88 13.58; Si38 5.86 5.93 12.38; Si39 9.92 6.00 12.23", "saddle 2": "Si7 8.88 4.04 14.37; Si11 8.99 7.99 14.37; Si12 11.22 7.95 14.98; Ga23 7.82 6.03 13.77; Si24 11.81 6.04 13.66; Si27 8.06 10.03 13.65; Si38 5.86 5.95 12.37; Si39 9.93 5.88 12.22", "saddle 3": "Si7 8.97 3.15 15.57; Si11 8.15 7.21 13.64; Si12 10.76 7.72 14.45; Ga23 8.28 5.22 14.82; Si24 11.89 5.83 13.70; Si27 7.96 9.70 13.43; Si38 6.01 6.06 12.44; Si39 9.89 6.16 12.28", "saddle 4": "Si7 8.83 4.12 14.96; Si11 7.99 6.64 13.48; Si12 11.80 7.73 15.23; Ga23 9.56 6.63 15.28; Si24 11.85 5.99 13.57; Si27 7.96 9.52 13.47; Si38 5.93 6.01 12.38; Si39 9.90 6.05 12.13", "saddle 5": "Si7 8.77 3.95 14.65; Si11 7.98 5.91 13.65; Si12 11.36 7.94 15.01; Ga23 8.99 7.90 14.53; Si24 11.82 6.07 13.64; Si27 7.97 9.89 13.65; Si38 5.94 5.93 12.39; Si39 9.89 5.93 12.18", "saddle 6": "Si7 8.73 3.93 14.77; Si11 7.99 5.86 13.65; Si12 11.25 7.96 14.80; Ga23 8.85 7.90 14.52; Si24 11.82 6.01 13.62; Si27 7.97 9.94 13.63; Si38 5.94 5.92 12.39; Si39 9.88 5.96 12.17", "the path's end": "Si7 8.97 3.89 14.29; Si11 7.97 5.89 13.63; Si12 11.29 7.92 14.71; Ga23 8.90 7.92 14.48; Si24 11.80 5.89 13.63; Si27 7.96 9.96 13.63; Si38 5.93 5.92 12.37; Si39 9.91 5.95 12.16"}, "notes_on_the_results": {"doubts": ["In at least one state a bare dimer is flat, with opposed spins, where the clean face's are buckled. ", "By saddle 3, Si3–Si47 formed too. The equation doesn't show that, and the energies include it.", "The single point of saddle 1 has a force of 0.14 eV/Å, where the run that made its structure had 0.02.", "The program warned of the electronic state or energy of saddle 1 (changed order, unconfirmed state).", "The program warned of the electronic state or energy of saddle 3 (changed order).", "The program warned of the electronic state or energy of intermediate 3 (changed order).", "The program warned of the electronic state or energy of saddle 4 (changed order).", "The program warned of the electronic state or energy of intermediate 5 (changed order)."]}, "run_times": ["r²SCAN+rVV10 relaxation in our DFT code, with the learned potential PET-MAD choosing the steps, 5 runs (144 atoms): 508 to 1,784 s each on 16 vCPUs (AMD EPYC).", "r²SCAN+rVV10 single point in our DFT code, with a search for lower electronic states, 20 runs (144 atoms): 225 to 923 s each on 16 vCPUs (AMD EPYC, Intel Xeon).", "search for the step's paths with the learned potential PET-MAD and D3(BJ) (144 atoms): 2,210 s on 16 vCPUs (Intel Xeon).", "r²SCAN+rVV10 search for saddles and their ends in our DFT code, with the learned potential PET-MAD choosing the steps (144 atoms): 29,177 s on 16 vCPUs (AMD EPYC).", "rev-vdW-DF2 single point in our DFT code, with a search for lower electronic states (144 atoms): 208 s on 16 vCPUs (AMD EPYC).", "RPBE single point in our DFT code, with a search for lower electronic states (144 atoms): 197 s on 16 vCPUs (AMD EPYC).", "HSE06-D3(BJ) single point in our DFT code, with a search for lower electronic states (144 atoms): 28 s on one H200.", "rev-vdW-DF2 single points on 9 structures in our DFT code, with a search for lower electronic states (144 atoms): 2,728 s on 16 vCPUs (AMD EPYC).", "RPBE single points on 9 structures in our DFT code, with a search for lower electronic states (144 atoms): 2,123 s on 16 vCPUs (AMD EPYC).", "HSE06-D3(BJ) single points on 9 structures in our DFT code, with a search for lower electronic states (144 atoms): 213 s on one H200.", "r²SCAN+rVV10 force constants by finite differences in our DFT code, 10 runs (144 atoms): 1,174 to 3,416 s each on 16 vCPUs (AMD EPYC)."]}